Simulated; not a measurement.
{"formula": "Cd2SeS", "space_group": "P-4m2", "property": "point defect", "of": {"defect": "S on Cd's site"}, "method": {"name": "HSE06 supercell at one k-point, with the atoms held where r²SCAN+rVV10 left them after a search in PBEsol, and corrected for its size", "program": "VASP 6.6.1, with our DFT code for the band gap and the permittivities, and pydefect 0.10.1 for the correction"}, "notes": ["Charges from +4 to −2 were calculated, in a supercell of 48 atoms whose images lie 11.2 Å apart. There, at one mean-value k-point, away from Γ, VASP relaxed 29 defect structures with PBEsol, and then, with r²SCAN+rVV10, the best at each charge that the defect held. A relaxation stops, often at its first step in the second functional, once it is predicted to gain under 4 meV more in the first or 8 meV in the second, and that gain is counted. One that runs out of steps may have up to 50 meV left. The size correction (after Kumagai and Oba) uses a static permittivity of 9.4.", "Only the nearest neighbours are listed, so longer bonds may be left out.", "The remaining notes are on the crystal's structure and ground state.", "The gap in r²SCAN+rVV10 is typically 20 to 30% too narrow, by our tests."], "caution": "Some of these results are doubtful; see the notes after them.", "values": {"host_band_gap_eV": 1.76, "stable_charges": [2, 1, 0, -1, -2], "transition_levels": [{"charges": "+2/+1", "above_valence_band_eV": 0.13, "below_conduction_band_eV": 1.63}, {"charges": "+1/0", "above_valence_band_eV": 0.49, "below_conduction_band_eV": 1.27}, {"charges": "0/-1", "above_valence_band_eV": 1.57, "below_conduction_band_eV": 0.19}, {"charges": "-1/-2", "above_valence_band_eV": 1.66, "below_conduction_band_eV": 0.1}]}, "structure": {"cell": {"a": 4.226, "c": 5.973}, "sites": [["Cd", "2g", 0, 0.5, 0.2621], ["Se", "1a", 0, 0, 0], ["S", "1c", 0.5, 0.5, 0.5]], "relaxed_in": "r²SCAN+rVV10", "starting_structure": "a calculated one from the Open Quantum Materials Database"}, "ground_state": {"method": "r²SCAN+rVV10", "program": "our DFT code", "energy_above_hull_meV_per_atom": 7, "magnetic_order": "none"}, "notes_on_the_results": {"notes": ["VASP then ran HSE06 on five of the defect's structures and on the perfect cell, with the atoms held. Those are the states that were stable in r²SCAN or might become so, and the hybrid hasn't tested any other charge. The valence-band top is the perfect cell's highest level, moved by r²SCAN's step from its k-point to the true top, and the gap of 1.8 eV is HSE06's by our DFT code.", "As the Fermi level rises through the gap, the defect's charge goes from +2 to +1, then 0, then −1, then −2. (+2/+1) lies 0.13 eV above the valence-band top and 1.63 eV below the conduction-band bottom. (+1/0) lies 0.49 eV above the valence-band top and 1.27 eV below the conduction-band bottom. (0/−1) lies 1.57 eV above the valence-band top and 0.19 eV below the conduction-band bottom. (−1/−2) lies 1.66 eV above the valence-band top and 0.10 eV below the conduction-band bottom.", "Counting from the valence-band top, the study from r²SCAN+rVV10's energies, in the same gap, has (+2/+1) at 0.05 eV; (+1/0) at 0.46 eV; (0/−1) at 1.43 eV; (−1/−2) at 1.61 eV.", "At a charge of +2, it has 1 S at 2.04 Å and 2 Se at 2.43 to 2.47 Å, where Cd had 2 S at 2.55 Å and 2 Se at 2.63 Å (of which 1 S is now 2.85 Å away). At a charge of +1, with one unpaired electron and 63% of the atoms' spin on one S and one Se, it has 1 S at 2.13 Å and 2 Se at 2.42 to 2.62 Å, where Cd had 2 S at 2.55 Å and 2 Se at 2.63 Å (of which 1 S is now 3.10 Å away), and lies 0.5 Å off the site. At a charge of 0, it has 1 S at 2.38 Å and 2 Se at 2.45 Å, where Cd had 2 S at 2.55 Å and 2 Se at 2.63 Å (of which 1 S is now 3.43 Å away), and lies 0.9 Å off the site. At a charge of −1, with one unpaired electron and 53% of the atoms' spin on one S, it has 1 S at 2.05 Å, where Cd had 2 S at 2.55 Å and 2 Se at 2.63 Å (of which 2 Se are now 2.99 to 3.68 Å away and 1 S is now 3.24 Å away), and lies 1.6 Å off the site, and one S atom has moved 0.8 Å away from the defect's site. At a charge of −2, it has 1 S at 2.11 Å and 1 Cd at 2.50 Å, where Cd had 2 S at 2.55 Å and 2 Se at 2.63 Å (of which 2 Se are now 3.14 to 3.65 Å away and 1 S is now 3.60 Å away), and lies 1.8 Å off the site, and one S atom has moved 1.1 Å away from the defect's site.", "That near the valence-band top, and at so high a charge, (+2/+1) may not lie in the gap at all, given the error of the correction for the cell's size. That near the conduction-band bottom, and at so high a charge, (−1/−2) may not lie in the gap at all, given the error of the correction for the cell's size.", "The charge −1 is stable by only 0.04 eV, which is within this method's error, so it may not be stable at all."], "on_the_method": {"known_error": "This sort of defect wasn't checked systematically, but donors' levels deeper than 0.1 eV were 0.3 eV from measured ones on average, and anion vacancies' 0.5 eV."}}, "run_times": {"this_property": ["Our DFT code, r²SCAN single point, 2 runs (4 atoms): 4 s (96 k-points) and 8 s (392 k-points) on 4 vCPUs (AMD EPYC).", "Our DFT code, r²SCAN single point with band energies, 2 runs (4 atoms, 96 k-points): 6 s (bands at 3 k-points) and 7 s (bands at 78 k-points) on 4 vCPUs (AMD EPYC).", "Our DFT code, HSE06 single point with band energies (4 atoms, 245 k-points, bands at 1 k-point): 75 s on 16 vCPUs (Intel Xeon).", "Our DFT code, r²SCAN single point with band energies (4 atoms, 245 k-points, bands at 4 k-points): 10 s on 4 vCPUs (Intel Xeon).", "Our DFT code, r²SCAN DFPT Γ-point phonons, permittivity and Born charges with their ground state (4 atoms, 216 k-points, 1,000-point k-mesh for the density and further k-points of its own for the field's response): 3.3 min on 4 vCPUs (Intel Xeon).", "pydefect, finite-size charge corrections, 31 runs: 2 to 3 s each on 4 vCPUs, summing to 68 s.", "Its runs, timed or not, include those on the perfect crystal, and the semilocal search for the defect's structures."]}}